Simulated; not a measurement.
{"formula": "Rb4U3NbO12", "space_group": "Im-3m", "property": "relaxed structure and formation energy", "method": {"name": "r²SCAN+U (U = 1 eV on uranium)", "program": "dft", "known_error": "On oxides and halides of Ce and uranium in our tests, it missed measured formation enthalpies by 0.04 eV per atom on average."}, "notes": ["A learned potential took the relaxation's first steps, and DFT finished it. No distortion of lower symmetry was looked for, except any that an order of spins or orbitals brings, so the crystal may be unstable against one.", "The values with spin–orbit coupling rest on a further run, with no atom moved and the spins started along c. All the others leave it out.", "The hull is built from a list of measured and predicted phases of these elements, in the same method. Most of those were relaxed by a learned potential and then loosely by DFT, which in a few left the potential's cell as it was.", "The energies of the metals with a U, and of O₂, F₂ and Cl₂, each have a shift that is fitted to measured formation enthalpies.", "A label such as O1 counts that element's sites, in the structure's order.", "The formation energy is relative to bcc Rb, uranium's fitted energy, bcc Nb and O₂'s fitted energy.", "Our list of phases has no other structure of this formula, so none was compared.", "The moments on uranium are the spins alone, without the orbital moment, which opposes the spin and is usually as large or larger. The real moments on uranium, and their order, may be quite different, or they may vanish.", "Uranium has no stable isotope, so this crystal is radioactive.", "The formation energy isn't corrected for spin–orbit coupling.", "In our tests on UO₂, CeO₂ and CeF₃, the gap in r²SCAN+U was about 1 to 3 eV too narrow (against the measured gaps in Chen and Kaltsoyannis, J. Phys. Chem. C 126, 11426, 2022; Lukens et al., Chemical Science, 2023; and Itoh et al., Journal of Luminescence, 2009).", "With spin–orbit coupling a gap in r²SCAN+U is usually too narrow, so it needn't be nearer the real one than the gap without.", "r²SCAN+U can choose the wrong magnetic order, or give one to a crystal that really has none."], "caution": "Some of these results are doubtful; see the notes after them.", "structure": {"cell": {"a": 8.527}, "sites": [["Rb", "8c", 0.25, 0.25, 0.25], ["U", "6b", 0, 0.5, 0.5], ["Nb", "2a", 0, 0, 0], ["O", "12d", 0.25, 0, 0.5], ["O", "12e", 0.2389, 0, 0]], "relaxed_in": "r²SCAN+U (U = 1 eV on uranium)", "before_relaxation": {"source": "a calculated one from the Alexandria database", "space_group": "Im-3m", "cell": {"a": 8.594}, "sites": [["Rb", "8c", 0.25, 0.25, 0.25], ["U", "6b", 0, 0.5, 0.5], ["Nb", "2a", 0, 0, 0], ["O", "12d", 0.25, 0, 0.5], ["O", "12e", 0.2405, 0, 0]]}}, "values": {"formation_energy_eV_per_atom": -3.046, "energy_above_hull_meV_per_atom": 27, "band_gap_eV": 2.48, "density_g_per_cm3": 7.18, "volume_Å3_per_atom": 15.5, "magnetic_order": "antiferromagnetic", "kind_of_order_is_decided_in_this_method": true, "net_moment_μB_per_formula_unit": 0.0, "band_gap_with_spin_orbit_eV": 2.08, "dimensions_of_bonding": 3, "is_polar": false, "nearest_neighbours_Å": {"Nb–O": 2.04, "U–O": 2.13, "Rb–O": 3.01}, "neighbours": {"Rb": "12 O (6 at 3.01 and 6 at 3.02 Å) [RbO₁₂ cuboctahedron]", "U": "6 O (4 at 2.13 and 2 at 2.23 Å) [UO₆ octahedron]", "Nb": "6 O at 2.04 Å [NbO₆ octahedron]", "O1": "2 U at 2.13 Å (180° apart) and 4 Rb at 3.01 Å", "O2": "1 Nb at 2.04 Å, 1 U at 2.23 Å and 4 Rb at 3.02 Å"}, "shortest_distances_of_other_pairs_Å": {"Rb–U": 3.69, "Rb–Nb": 3.69}, "lowest_mixture_of_other_formulas": [{"formula": "RbUO3", "space_group": "Pm-3m", "share_of_atoms": 0.75, "formation_energy_eV_per_atom": -3.158, "structure_is_from": "the Materials Project"}, {"formula": "RbNbO3", "space_group": "P-1", "share_of_atoms": 0.25, "formation_energy_eV_per_atom": -2.817, "structure_is_from": "the Materials Project"}], "energy_above_that_mixture_meV_per_atom": 27}, "notes_on_the_results": {"notes": ["Through its 6 O, U shares corners with 4 U (U–O–U 180°) and 2 Nb. Through its 6 O, Nb shares corners with 6 U. That count leaves out Rb.", "Occupations of the f shells' natural orbitals, out of 1 for each spin, with U = 1 eV on uranium: U, majority 1.00, 0.24 × 2, 0.19, 0.08 × 3 and minority 0.17 × 2, 0.15, 0.08 × 3, 0.00. These 5f orbitals are found without spin–orbit coupling, which would mix them, so the real states are combinations of them.", "The electrons with a U may settle in several states, and this is the lowest that a search found in this cell.", "Whether the band gap is direct is left open, since the calculated cell, of 40 atoms, is nearly 8 copies of a smaller one, whose bands it folds together.", "Its band edges weren't searched for again with spin–orbit coupling, so its gap with that may be too wide."]}, "run_times": {"relaxation_and_ground_state": ["The learned potential PET-OMat, first guess at the structure, which DFT may not use (20 atoms): 12 s on 4 vCPUs (AMD EPYC).", "r²SCAN+U single point, 12 runs: from 16 s (20 atoms, 3×3×3 k-mesh, light settings) to 1.8 min (40 atoms, 16 k-points, spin-polarised, light settings) on 4 vCPUs (Intel Xeon), summing to 10 min.", "r²SCAN+U single point (40 atoms, 54 k-points, spin-polarised): 42 s on 16 vCPUs (Intel Xeon).", "r²SCAN+U search for the lowest filling of the orbitals, 2 runs (spin-polarised, light settings): 56 s (40 atoms, 4 k-points) and 3.5 min (20 atoms, 2×2×2 k-mesh) on 4 vCPUs (Intel Xeon).", "r²SCAN+U relaxation (20 atoms, 3×3×3 k-mesh, spin-polarised, 5 steps): 89 s on 4 vCPUs (Intel Xeon).", "r²SCAN+U single point with band energies, 3 runs (40 atoms, spin-polarised): from 37 s (3×3×3 k-mesh, bands at 8 k-points) to 2.2 min (54 k-points, bands at 43 k-points) on 16 vCPUs (Intel Xeon), summing to 4.0 min.", "r²SCAN+U+SOC single point with band energies (40 atoms, 3×3×3 k-mesh, bands at 8 k-points): 12 min on 16 vCPUs (Intel Xeon).", "Together these used 5.7 vCPU-hours."]}}